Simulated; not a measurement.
{"formula": "Sr2PdMoO6", "space_group": "C2/m", "property": "electric field gradients and quadrupole couplings", "method": {"name": "r²SCAN", "program": "dft", "known_error": "In our tests on 74 crystals, 83 quadrupole couplings of various elements lay typically 10% from the measured ones, and within 25% four times in five, though small ones can be far off."}, "notes": ["The gradients are for atoms at rest. Vzz is the tensor's principal value of largest size. A coupling is the size of eQVzz/h, for the isotope's tabulated quadrupole moment Q (Stone, IAEA, INDC(NDS)-0833, 2021). A site's number counts its element's sites in the structure's order.", "The remaining notes are on the crystal's structure and ground state.", "In our tests on compounds of Rh, Ir, Pd, Pt or Au with oxygen or a halogen, the gap in r²SCAN was typically 30 to 50% narrower than HSE06's, which may itself be too wide."], "values": {"sites": {"Sr": {"Vzz_1e21_V_per_m2": -6.75, "asymmetry": 0.41, "isotope": "87Sr", "quadrupole_coupling_size_MHz": 49.8, "highest_NQR_line_MHz": 8.18}, "Pd": {"Vzz_1e21_V_per_m2": null}, "Mo": {"Vzz_1e21_V_per_m2": -13.5, "asymmetry": 0.12, "isotope": "95Mo", "quadrupole_coupling_size_MHz": 7.17, "highest_NQR_line_MHz": 2.14}, "O1": {"Vzz_1e21_V_per_m2": -2.39, "asymmetry": 0.53, "Vzz_axis": "towards a neighbouring Mo", "isotope": "17O", "quadrupole_coupling_size_MHz": 1.48, "highest_NQR_line_MHz": 0.423}, "O2": {"Vzz_1e21_V_per_m2": 7.84, "asymmetry": 0.25, "Vzz_axis": "towards a neighbouring Pd", "isotope": "17O", "quadrupole_coupling_size_MHz": 4.85, "highest_NQR_line_MHz": 1.44}}}, "structure": {"cell": {"a": 10.469, "b": 5.418, "c": 5.2, "beta": 112.91}, "sites": [["Sr", "4i", 0.2329, 0, 0.7151], ["Pd", "2a", 0, 0, 0], ["Mo", "2d", 0, 0.5, 0.5], ["O", "4i", 0.3201, 0, 0.2248], ["O", "8j", 0.0637, 0.2497, 0.3089]], "relaxed_in": "r²SCAN", "starting_structure": "a calculated one from the Alexandria database"}, "ground_state": {"method": "r²SCAN", "program": "dft", "energy_above_hull_meV_per_atom": 103, "magnetic_order": "none"}, "notes_on_the_results": {"notes": ["In 10²¹ V/m², Vzz comes out as −13.0 (asymmetry 0.18) at Pd. That isn't given as a value, since it's what is left of large parts that cancel, on which our codes have disagreed.", "By Löwdin's projections, O1's p orbital along the axis of Vzz holds 1.65 electrons, and the two across it 1.61 each on average; O2's p orbital along the axis of Vzz holds 1.53 electrons, and the two across it 1.70 each on average. These counts move charge from anions to cations, so they compare only between sites with like neighbours, and to about 0.03 electron. In our tests an imbalance of under 0.2 electron followed the gradient poorly."]}, "run_times": {"this_property": ["r²SCAN single point with electric field gradients (10 atoms, 294 k-points): 14 s on 4 vCPUs (AMD EPYC).", "r²SCAN single point (10 atoms, 294 k-points): 20 s on 4 vCPUs (AMD EPYC).", "Together these used 2.3 vCPU-minutes."]}}